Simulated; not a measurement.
{"formula": "KHgOCl", "space_group": "Pmma", "property": "relaxed structure and formation energy", "method": {"name": "r²SCAN+rVV10", "program": "dft"}, "notes": ["The values with spin–orbit coupling rest on a further run, with no atom moved. All the others leave it out.", "The hull is built from a list of measured and predicted phases of these elements, in the same method. Most of those were relaxed by a learned potential and then loosely by DFT, which in a few left the potential's cell as it was.", "A label such as Hg1 counts that element's sites, in the structure's order.", "The formation energy is relative to bcc K, solid Hg, O₂ molecules and Cl₂ molecules.", "Our list of phases has no other structure of this formula, so none was compared.", "The gap in r²SCAN+rVV10 is typically 20 to 30% too narrow, by our tests."], "structure": {"cell": {"a": 9.657, "b": 4.601, "c": 9.494}, "sites": [["K", "4i", 0.0456, 0, 0.3013], ["Hg", "2b", 0, 0.5, 0], ["Hg", "2f", 0.25, 0.5, 0.784], ["O", "4j", 0.0415, 0.5, 0.7925], ["Cl", "2e", 0.25, 0, 0.0438], ["Cl", "2e", 0.25, 0, 0.5513]], "relaxed_in": "r²SCAN+rVV10", "before_relaxation": {"source": "a calculated one, made by putting other elements into a structure from the Materials Project or the Crystallography Open Database and relaxing it with the learned potential PET-OMat", "space_group": "Pmma", "cell": {"a": 9.954, "b": 4.718, "c": 9.789}, "sites": [["K", "4i", 0.0445, 0, 0.302], ["Hg", "2b", 0, 0.5, 0], ["Hg", "2f", 0.25, 0.5, 0.788], ["O", "4j", 0.0444, 0.5, 0.7955], ["Cl", "2e", 0.25, 0, 0.0559], ["Cl", "2e", 0.25, 0, 0.548]]}}, "values": {"formation_energy_eV_per_atom": -1.283, "energy_above_hull_meV_per_atom": 85, "cohesive_energy_eV_per_atom": 2.74, "band_gap_eV": 2.9, "gap_is_direct": true, "least_direct_gap_eV": 2.9, "density_g_per_cm3": 4.58, "volume_Å3_per_atom": 26.36, "magnetic_order": "none", "formation_energy_with_spin_orbit_eV_per_atom": -1.286, "band_gap_with_spin_orbit_eV": 2.87, "least_direct_gap_with_spin_orbit_eV": 2.87, "dimensions_of_bonding": 3, "is_polar": false, "nearest_neighbours_Å": {"Hg–O": 2.01, "K–O": 2.61, "K–Cl": 3.09}, "neighbours": {"K": "2 O at 2.61 Å (124° apart) and 3 Cl (1 at 3.09, 1 at 3.14 and 1 at 3.18 Å)", "Hg1": "2 O at 2.01 Å (180° apart)", "Hg2": "2 O at 2.01 Å (175° apart), 2 Hg at 3.17 Å and 2 Cl at 3.19 Å [HgO₂Cl₂, with angles of 92 and 175°; 2 more Cl at 3.37 Å]", "O": "2 Hg at 2.01 Å (104° apart) and 2 K at 2.61 Å", "Cl1": "2 K at 3.14 Å (78° apart)", "Cl2": "4 K (2 at 3.09 and 2 at 3.18 Å) and 2 Hg at 3.19 Å"}, "shortest_distances_of_other_pairs_Å": {"K–Hg": 3.7, "K–K": 3.87}, "lowest_mixture_of_other_formulas": [{"formula": "KCl", "space_group": "Fm-3m", "share_of_atoms": 0.5, "formation_energy_eV_per_atom": -2.288, "structure_is_from": "the Materials Project"}, {"formula": "HgO", "space_group": "Pnma", "share_of_atoms": 0.5, "formation_energy_eV_per_atom": -0.448, "structure_is_from": "the Materials Project"}], "energy_above_that_mixture_meV_per_atom": 85}, "notes_on_the_results": {"notes": ["DFT reaches this structure both by itself and after a learned potential has taken the relaxation's first steps. No distortion of lower symmetry was looked for, except any that an order of spins or orbitals brings, so the crystal may be unstable against one.", "Through its 2 O, Hg1 shares corners with 2 Hg (Hg–O–Hg 104°). Through its 2 O and 2 Cl, Hg2 shares corners with 4 Hg (Hg–O/Cl–Hg 92 to 104°). That count leaves out K.", "No moments survive from a start with parallel spins.", "The band gap is direct, at Γ. The valence bands are as high at the zone-boundary point k = (0, 0, 0.5), to within 0.01 eV. Here k is in the reciprocal axes of the conventional cell."], "on_the_method": {"known_error": "On compounds with a large volume per atom in our tests, it missed measured formation enthalpies by 0.06 eV per atom and volumes by 1.7% on average. Its competing phases and elements may have used any of our builds. Put on one zero, their energies agreed within 0.13 meV per atom in nine of ten, but about one magnetic run in fifty ended in another state."}}, "run_times": {"relaxation_and_ground_state": ["The learned potential PET-MAD, first guess at the structure, which DFT may not use (16 atoms): 13 s on 4 vCPUs (AMD EPYC).", "r²SCAN+rVV10 single point, 4 runs (16 atoms): from 12 s (16 k-points) to 26 s (90 k-points) on 4 vCPUs (Intel Xeon), summing to 86 s.", "r²SCAN+rVV10 relaxation, 2 runs (16 atoms, 24 k-points): 7 s (2 steps) and 18 s (8 steps) on 16 vCPUs (Intel Xeon).", "r²SCAN+rVV10 relaxation (16 atoms, 12 k-points, 6 steps): 21 s on 4 vCPUs (Intel Xeon).", "r²SCAN+rVV10 single point with band energies (16 atoms, 24 k-points, bands at 63 k-points): 7 s on 16 vCPUs (AMD EPYC).", "r²SCAN+rVV10 single point with band energies (16 atoms, 24 k-points, bands at 15 k-points): 21 s on 4 vCPUs (Intel Xeon).", "r²SCAN+rVV10+SOC single point with band energies (16 atoms, 16 k-points, bands at 14 k-points): 20 s on 16 vCPUs (Intel Xeon).", "Together these used 23 vCPU-minutes."]}}